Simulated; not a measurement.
{"material": "amorphous Y₀.₆Ti₀.₄O₁.₇ on 4H-SiC", "family": "amorphous insulators on GaN and silicon carbide", "design": {"channel": "4H-SiC", "host": "Y", "guest": "Ti", "share": 0.4, "nitrogen": 0}, "what": "one periodic stack of amorphous Y₀.₆Ti₀.₄O₁.₇ and 4H-SiC(0001), with two interfaces", "formula": "Ti13Y20C120H24O68Si120", "method": "Quenched from the melt with the learned potential PET-MAD, and partly relaxed in r²SCAN with the channel's inner planes held. The barriers use this stack's line-up, HSE06 edges for the channel, and dielectric-dependent PBE0 edges for the vibrating glass. The channel is two mirrored halves, whose backs are capped with hydrogen and face each other across a gap.", "check_against_measurements": {"summary": "Barriers for holes were compared with 18 photoemission values from three groups, mostly of simple oxides on GaN. A change of insulator within one group's values was 0.63 eV off, against 1.03 eV for predicting no change, but among the metal oxides alone it was hardly better than predicting no change. Barriers for electrons failed the same check (1.6 eV off, no better than no change), and oxynitrides, the interface's own dipole and the other properties are unchecked.", "properties": {"barrier for holes": {"bar": "missed, with an error in a change of 0.63 eV, where 0.5 was allowed and predicting no change gives 1.03", "least_change_taken_as_resolved": "0.65 eV"}}, "failed": {"barrier for electrons": "an error in a change of 1.63 eV, against a bar of 0.50 and 1.60 for predicting no change"}}, "known_limit": "Against 12 measured cases on GaN and SiC, ten of this method's conduction edges were within about 0.8 eV, as often high as low. MgO's was about 3 eV too low, and that of an oxide of Al and Ti 1.5 eV too high. So a change in the barrier for electrons between insulators was no better than predicting none.", "caveats": ["By our own rule, a cell is partly crystallised if its cations' strongest Bragg peak is over half a perfect crystal's. Glassy ones have 0.15 to 0.4 of it, and some lie between.", "The hybrid's gaps of these glasses can miss those of real films by about 2 eV either way. Silica's is 9.9 eV against a measured 8.9 (Afanas'ev and Stesmans, 2000), and MgO's barriers on GaN are 2.3 eV for holes and 0.1 for electrons, against a measured 1.2 and 2.8 (Supardan and colleagues, 2019)."], "quench_ps": 13.8, "partly_crystallised": false, "strongest_bragg_peak_of_the_cations": 0.394, "barriers_ev": {"electrons": -0.228, "holes": 2.562}, "r2scan_gap_at_one_k_point_ev": 1.223, "largest_force_left_ev_angstrom": 0.674, "structure_from_learned_potential": {"lattice_angstrom": [[9.228, 5.328, 0.0], [-9.228, 5.328, 0.0], [0.0, 0.0, 43.899]], "sites_fractional": [["Si", 0.0019, 0.4993, 0.6245], ["Si", 0.1636, 0.8297, 0.6241], ["Si", 1.0, 0.9959, 0.625], ["Si", 0.169, 0.3339, 0.6255], ["Si", 0.3359, 0.6687, 0.6239], ["Si", 0.3376, 0.1718, 0.6256], ["Si", 0.5032, 0.5053, 0.6249], ["Si", 0.6674, 0.835, 0.6242], ["Si", 0.498, 0.9991, 0.6249], ["Si", 0.6705, 0.3329, 0.6245], ["Si", 0.8363, 0.6646, 0.6242], ["Si", 0.8352, 0.1664, 0.6251], ["C", 0.1666, 0.6658, 0.61], ["C", 0.3317, 0.0003, 0.6111], ["C", 0.1678, 0.1662, 0.6113], ["C", 0.3345, 0.4999, 0.6102], ["C", 0.5016, 0.8355, 0.6097], ["C", 0.5041, 0.3364, 0.6109], ["C", 0.6705, 0.669, 0.6104], ["C", 0.8356, 0.0012, 0.6105], ["C", 0.6673, 0.1651, 0.6107], ["C", 0.8353, 0.4985, 0.6099], ["C", 1.0, 0.8315, 0.6097], ["C", 0.0014, 0.3328, 0.6107], ["Si", 0.1663, 0.6663, 0.5669], ["Si", 0.3328, 0.0, 0.5674], ["Si", 0.1669, 0.1667, 0.5676], ["Si", 0.3334, 0.4997, 0.5672], ["Si", 0.5003, 0.8339, 0.5669], ["Si", 0.5006, 0.3339, 0.5674], ["Si", 0.6673, 0.667, 0.5672], ["Si", 0.8338, 0.0005, 0.5672], ["Si", 0.6668, 0.1662, 0.5673], ["Si", 0.8336, 0.4996, 0.5669], ["Si", 0.9999, 0.8331, 0.5668], ["Si", 0.0003, 0.3332, 0.5673], ["C", 0.1667, 0.5, 0.5527], ["C", 0.3333, 0.8333, 0.5527], ["C", 0.1667, 1.0, 0.5527], ["C", 0.3333, 0.3333, 0.5527], ["C", 0.5, 0.6667, 0.5527], ["C", 0.5, 0.1667, 0.5527], ["C", 0.6667, 0.5, 0.5527], ["C", 0.8333, 0.8333, 0.5527], ["C", 0.6667, 1.0, 0.5527], ["C", 0.8333, 0.3333, 0.5527], ["C", 0.0, 0.6667, 0.5527], ["C", 0.0, 0.1667, 0.5527], ["Si", 0.1667, 0.5, 0.5095], ["Si", 0.3333, 0.8333, 0.5095], ["Si", 0.1667, 1.0, 0.5095], ["Si", 0.3333, 0.3333, 0.5095], ["Si", 0.5, 0.6667, 0.5095], ["Si", 0.5, 0.1667, 0.5095], ["Si", 0.6667, 0.5, 0.5095], ["Si", 0.8333, 0.8333, 0.5095], ["Si", 0.6667, 1.0, 0.5095], ["Si", 0.8333, 0.3333, 0.5095], ["Si", 0.0, 0.6667, 0.5095], ["Si", 0.0, 0.1667, 0.5095], ["C", 0.1667, 0.6667, 0.4952], ["C", 0.3333, 0.0, 0.4952], ["C", 0.1667, 0.1667, 0.4952], ["C", 0.3333, 0.5, 0.4952], ["C", 0.5, 0.8333, 0.4952], ["C", 0.5, 0.3333, 0.4952], ["C", 0.6667, 0.6667, 0.4952], ["C", 0.8333, 0.0, 0.4952], ["C", 0.6667, 0.1667, 0.4952], ["C", 0.8333, 0.5, 0.4952], ["C", 0.0, 0.8333, 0.4952], ["C", 0.0, 0.3333, 0.4952], ["Si", 0.1667, 0.6667, 0.4522], ["Si", 0.3333, 0.0, 0.4522], ["Si", 0.1667, 0.1667, 0.4522], ["Si", 0.3333, 0.5, 0.4522], ["Si", 0.5, 0.8333, 0.4522], ["Si", 0.5, 0.3333, 0.4522], ["Si", 0.6667, 0.6667, 0.4522], ["Si", 0.8333, 0.0, 0.4522], ["Si", 0.6667, 0.1667, 0.4522], ["Si", 0.8333, 0.5, 0.4522], ["Si", 0.0, 0.8333, 0.4522], ["Si", 0.0, 0.3333, 0.4522], ["C", 1.0, 0.5, 0.438], ["C", 0.1667, 0.8333, 0.438], ["C", 0.0, 0.0, 0.438], ["C", 0.1667, 0.3333, 0.438], ["C", 0.3333, 0.6667, 0.438], ["C", 0.3333, 0.1667, 0.438], ["C", 0.5, 0.5, 0.438], ["C", 0.6667, 0.8333, 0.438], ["C", 0.5, 1.0, 0.438], ["C", 0.6667, 0.3333, 0.438], ["C", 0.8333, 0.6667, 0.438], ["C", 0.8333, 0.1667, 0.438], ["Si", 1.0, 0.5, 0.3948], ["Si", 0.1667, 0.8333, 0.3948], ["Si", 0.0, 0.0, 0.3948], ["Si", 0.1667, 0.3333, 0.3948], ["Si", 0.3333, 0.6667, 0.3948], ["Si", 0.3333, 0.1667, 0.3948], ["Si", 0.5, 0.5, 0.3948], ["Si", 0.6667, 0.8333, 0.3948], ["Si", 0.5, 1.0, 0.3948], ["Si", 0.6667, 0.3333, 0.3948], ["Si", 0.8333, 0.6667, 0.3948], ["Si", 0.8333, 0.1667, 0.3948], ["C", 0.1667, 0.6667, 0.3805], ["C", 0.3333, 0.0, 0.3805], ["C", 0.1667, 0.1667, 0.3805], ["C", 0.3333, 0.5, 0.3805], ["C", 0.5, 0.8333, 0.3805], ["C", 0.5, 0.3333, 0.3805], ["C", 0.6667, 0.6667, 0.3805], ["C", 0.8333, 0.0, 0.3805], ["C", 0.6667, 0.1667, 0.3805], ["C", 0.8333, 0.5, 0.3805], ["C", 0.0, 0.8333, 0.3805], ["C", 0.0, 0.3333, 0.3805], ["H", 0.1667, 0.6667, 0.3561], ["H", 0.3333, 0.0, 0.3561], ["H", 0.1667, 0.1667, 0.3561], ["H", 0.3333, 0.5, 0.3561], ["H", 0.5, 0.8333, 0.3561], ["H", 0.5, 0.3333, 0.3561], ["H", 0.6667, 0.6667, 0.3561], ["H", 0.8333, 0.0, 0.3561], ["H", 0.6667, 0.1667, 0.3561], ["H", 0.8333, 0.5, 0.3561], ["H", 0.0, 0.8333, 0.3561], ["H", 0.0, 0.3333, 0.3561], ["Si", 0.002, 0.5049, 0.0011], ["Si", 0.1668, 0.834, 0.9997], ["Si", 0.9978, 0.0012, 0.9974], ["Si", 0.1642, 0.337, 0.998], ["Si", 0.3368, 0.6706, 0.9998], ["Si", 0.3269, 0.1673, 0.0001], ["Si", 0.4994, 0.5011, 0.9995], ["Si", 0.6636, 0.8357, 0.9996], ["Si", 0.4975, 0.0002, 0.999], ["Si", 0.6605, 0.3316, 0.9991], ["Si", 0.8279, 0.6671, 0.9991], ["Si", 0.8322, 0.1739, 0.9988], ["C", 0.1683, 0.6685, 0.0145], ["C", 0.3327, 0.0017, 0.0139], ["C", 0.161, 0.1683, 0.0134], ["C", 0.3324, 0.5007, 0.0134], ["C", 0.4996, 0.837, 0.0147], ["C", 0.4977, 0.3338, 0.0141], ["C", 0.6646, 0.6691, 0.0141], ["C", 0.8325, 0.0043, 0.0124], ["C", 0.6637, 0.1675, 0.0134], ["C", 0.83, 0.4998, 0.0132], ["C", 0.9972, 0.8341, 0.0131], ["C", 0.9991, 0.3365, 0.0142], ["Si", 0.1671, 0.6669, 0.0574], ["Si", 0.3335, 0.0002, 0.057], ["Si", 0.1652, 0.1668, 0.0567], ["Si", 0.333, 0.4997, 0.0568], ["Si", 0.4999, 0.8341, 0.0574], ["Si", 0.4998, 0.3334, 0.0571], ["Si", 0.6664, 0.6673, 0.0572], ["Si", 0.8336, 0.0011, 0.0565], ["Si", 0.666, 0.1666, 0.057], ["Si", 0.8325, 0.4999, 0.057], ["Si", 0.9994, 0.8338, 0.0566], ["Si", 0.0, 0.3336, 0.0572], ["C", 0.1667, 0.5, 0.0716], ["C", 0.3333, 0.8333, 0.0716], ["C", 0.1667, 1.0, 0.0716], ["C", 0.3333, 0.3333, 0.0716], ["C", 0.5, 0.6667, 0.0716], ["C", 0.5, 0.1667, 0.0716], ["C", 0.6667, 0.5, 0.0716], ["C", 0.8333, 0.8333, 0.0716], ["C", 0.6667, 1.0, 0.0716], ["C", 0.8333, 0.3333, 0.0716], ["C", 0.0, 0.6667, 0.0716], ["C", 0.0, 0.1667, 0.0716], ["Si", 0.1667, 0.5, 0.1147], ["Si", 0.3333, 0.8333, 0.1147], ["Si", 0.1667, 1.0, 0.1147], ["Si", 0.3333, 0.3333, 0.1147], ["Si", 0.5, 0.6667, 0.1147], ["Si", 0.5, 0.1667, 0.1147], ["Si", 0.6667, 0.5, 0.1147], ["Si", 0.8333, 0.8333, 0.1147], ["Si", 0.6667, 1.0, 0.1147], ["Si", 0.8333, 0.3333, 0.1147], ["Si", 0.0, 0.6667, 0.1147], ["Si", 0.0, 0.1667, 0.1147], ["C", 0.1667, 0.6667, 0.1291], ["C", 0.3333, 0.0, 0.1291], ["C", 0.1667, 0.1667, 0.1291], ["C", 0.3333, 0.5, 0.1291], ["C", 0.5, 0.8333, 0.1291], ["C", 0.5, 0.3333, 0.1291], ["C", 0.6667, 0.6667, 0.1291], ["C", 0.8333, 0.0, 0.1291], ["C", 0.6667, 0.1667, 0.1291], ["C", 0.8333, 0.5, 0.1291], ["C", 0.0, 0.8333, 0.1291], ["C", 0.0, 0.3333, 0.1291], ["Si", 0.1667, 0.6667, 0.1721], ["Si", 0.3333, 0.0, 0.1721], ["Si", 0.1667, 0.1667, 0.1721], ["Si", 0.3333, 0.5, 0.1721], ["Si", 0.5, 0.8333, 0.1721], ["Si", 0.5, 0.3333, 0.1721], ["Si", 0.6667, 0.6667, 0.1721], ["Si", 0.8333, 0.0, 0.1721], ["Si", 0.6667, 0.1667, 0.1721], ["Si", 0.8333, 0.5, 0.1721], ["Si", 0.0, 0.8333, 0.1721], ["Si", 0.0, 0.3333, 0.1721], ["C", 1.0, 0.5, 0.1863], ["C", 0.1667, 0.8333, 0.1863], ["C", 0.0, 0.0, 0.1863], ["C", 0.1667, 0.3333, 0.1863], ["C", 0.3333, 0.6667, 0.1863], ["C", 0.3333, 0.1667, 0.1863], ["C", 0.5, 0.5, 0.1863], ["C", 0.6667, 0.8333, 0.1863], ["C", 0.5, 1.0, 0.1863], ["C", 0.6667, 0.3333, 0.1863], ["C", 0.8333, 0.6667, 0.1863], ["C", 0.8333, 0.1667, 0.1863], ["Si", 1.0, 0.5, 0.2294], ["Si", 0.1667, 0.8333, 0.2294], ["Si", 0.0, 0.0, 0.2294], ["Si", 0.1667, 0.3333, 0.2294], ["Si", 0.3333, 0.6667, 0.2294], ["Si", 0.3333, 0.1667, 0.2294], ["Si", 0.5, 0.5, 0.2294], ["Si", 0.6667, 0.8333, 0.2294], ["Si", 0.5, 1.0, 0.2294], ["Si", 0.6667, 0.3333, 0.2294], ["Si", 0.8333, 0.6667, 0.2294], ["Si", 0.8333, 0.1667, 0.2294], ["C", 0.1667, 0.6667, 0.2438], ["C", 0.3333, 0.0, 0.2438], ["C", 0.1667, 0.1667, 0.2438], ["C", 0.3333, 0.5, 0.2438], ["C", 0.5, 0.8333, 0.2438], ["C", 0.5, 0.3333, 0.2438], ["C", 0.6667, 0.6667, 0.2438], ["C", 0.8333, 0.0, 0.2438], ["C", 0.6667, 0.1667, 0.2438], ["C", 0.8333, 0.5, 0.2438], ["C", 0.0, 0.8333, 0.2438], ["C", 0.0, 0.3333, 0.2438], ["H", 0.1667, 0.6667, 0.2682], ["H", 0.3333, 0.0, 0.2682], ["H", 0.1667, 0.1667, 0.2682], ["H", 0.3333, 0.5, 0.2682], ["H", 0.5, 0.8333, 0.2682], ["H", 0.5, 0.3333, 0.2682], ["H", 0.6667, 0.6667, 0.2682], ["H", 0.8333, 0.0, 0.2682], ["H", 0.6667, 0.1667, 0.2682], ["H", 0.8333, 0.5, 0.2682], ["H", 0.0, 0.8333, 0.2682], ["H", 0.0, 0.3333, 0.2682], ["O", 0.6959, 0.188, 0.7151], ["O", 0.5061, 0.3667, 0.9067], ["O", 0.3383, 0.6742, 0.6603], ["Y", 0.4414, 0.1532, 0.9294], ["Y", 0.9914, 0.173, 0.9281], ["O", 0.9662, 0.7599, 0.7177], ["O", 0.8207, 0.9681, 0.7172], ["O", 0.215, 0.8527, 0.8525], ["O", 0.9228, 0.7763, 0.879], ["O", 0.5088, 0.1059, 0.8226], ["O", 0.9603, 0.4665, 0.7702], ["O", 0.4287, 0.4749, 0.8428], ["O", 0.6576, 0.3245, 0.9604], ["Ti", 0.2884, 0.8573, 0.89], ["O", 0.174, 0.6741, 0.7128], ["O", 0.1538, 0.3453, 0.9608], ["O", 0.3078, 0.5997, 0.7638], ["O", 0.1504, 0.8179, 0.6622], ["Y", 0.5048, 0.3215, 0.8169], ["Y", 0.0164, 0.1414, 0.6951], ["O", 0.6083, 0.7346, 0.7808], ["Y", 0.5421, 0.3877, 0.6942], ["Y", 0.1108, 0.9997, 0.8625], ["O", 0.8375, 0.1725, 0.6634], ["O", 0.8497, 0.4844, 0.7109], ["Y", 0.2076, 0.5476, 0.9273], ["O", 0.0766, 0.9866, 0.8114], ["O", 0.685, 0.9422, 0.8367], ["Y", 0.6465, 0.1189, 0.8585], ["O", 0.0412, 0.4805, 0.8311], ["O", 0.6554, 0.5823, 0.731], ["Ti", 0.8731, 0.4426, 0.8117], ["Ti", 0.8494, 0.3824, 0.9397], ["Ti", 0.3724, 0.373, 0.8785], ["O", 0.7468, 0.3582, 0.846], ["O", 0.3931, 0.7614, 0.9067], ["O", 0.3653, 0.155, 0.7814], ["O", 0.2274, 0.3807, 0.8978], ["O", 0.9924, 0.9823, 0.6622], ["O", 0.3636, 0.4115, 0.7221], ["O", 0.4758, 0.0331, 0.8913], ["Y", 0.5735, 0.1426, 0.7608], ["O", 0.6515, 0.838, 0.9625], ["O", 0.4884, 0.9986, 0.6625], ["Ti", 0.3202, 0.2545, 0.751], ["O", 0.9639, 0.0473, 0.8869], ["O", 0.6829, 0.332, 0.6625], ["O", 0.9967, 0.497, 0.6626], ["Y", 0.6103, 0.9486, 0.698], ["O", 0.4116, 0.4202, 0.7794], ["Ti", 0.5425, 0.8742, 0.9351], ["Y", 0.7753, 0.7668, 0.6951], ["O", 0.5114, 0.517, 0.6621], ["O", 0.3212, 0.2058, 0.8575], ["O", 0.8372, 0.2011, 0.9613], ["Y", 0.9369, 0.5809, 0.8719], ["O", 0.2186, 0.9735, 0.907], ["O", 0.1173, 0.6804, 0.9041], ["O", 0.489, 0.7128, 0.7193], ["O", 0.0058, 0.5097, 0.9626], ["Y", 0.9738, 0.0453, 0.7784], ["O", 0.5144, 0.5033, 0.9624], ["O", 0.6392, 0.6632, 0.9081], ["O", 0.8107, 0.1493, 0.7709], ["O", 0.4302, 0.202, 0.7254], ["O", 0.1666, 0.8274, 0.9632], ["O", 0.4253, 0.9392, 0.7247], ["Y", 0.8456, 0.5859, 0.7566], ["O", 0.1308, 0.1211, 0.739], ["O", 0.9928, 0.9973, 0.9594], ["O", 0.0029, 0.3308, 0.7155], ["Ti", 0.4952, 0.5973, 0.7505], ["O", 0.3885, 0.716, 0.8256], ["Y", 0.3157, 0.9994, 0.6915], ["Ti", 0.0143, 0.6608, 0.6909], ["O", 0.8042, 0.5012, 0.9148], ["O", 0.3526, 0.6828, 0.963], ["Ti", 0.3048, 0.7655, 0.7485], ["Ti", 0.8274, 0.3219, 0.6903], ["Y", 0.2613, 0.5254, 0.6957], ["O", 0.166, 0.333, 0.663], ["O", 0.319, 0.1671, 0.9637], ["Ti", 0.5469, 0.8332, 0.8065], ["O", 0.6893, 0.9766, 0.9083], ["O", 0.0963, 0.2857, 0.7817], ["O", 0.8843, 0.6117, 0.8102], ["O", 0.8159, 0.6612, 0.9615], ["Ti", 0.6433, 0.5333, 0.9315], ["Y", 0.2559, 0.4917, 0.8114], ["Y", 0.279, 0.9415, 0.8062], ["O", 0.8498, 0.6607, 0.6618], ["Ti", 0.9684, 0.3121, 0.758], ["O", 0.6692, 0.841, 0.6614], ["Y", 0.0113, 0.8141, 0.9326], ["Y", 0.7537, 0.8523, 0.8786], ["O", 0.3537, 0.1843, 0.6631], ["O", 0.4644, 0.9092, 0.7796], ["O", 0.683, 0.3654, 0.7813], ["O", 0.5022, 0.9998, 0.9602], ["O", 0.1769, 0.7913, 0.7682], ["O", 0.9415, 0.3482, 0.9099]]}, "structure_after_r2scan": {"lattice_angstrom": [[9.228, 5.328, 0.0], [-9.228, 5.328, 0.0], [0.0, 0.0, 43.899]], "sites_fractional": [["Si", 0.005, 0.4989, 0.6238], ["Si", 0.1683, 0.8317, 0.6238], ["Si", 0.0019, 0.9955, 0.6244], ["Si", 0.1729, 0.3355, 0.6249], ["Si", 0.3397, 0.6696, 0.6244], ["Si", 0.3396, 0.1713, 0.6259], ["Si", 0.5057, 0.5044, 0.6255], ["Si", 0.6714, 0.8361, 0.6243], ["Si", 0.5002, 0.0001, 0.6253], ["Si", 0.6755, 0.332, 0.625], ["Si", 0.8389, 0.6645, 0.6241], ["Si", 0.839, 0.1668, 0.625], ["C", 0.1703, 0.6666, 0.6101], ["C", 0.3348, 0.0014, 0.6109], ["C", 0.1702, 0.1665, 0.6113], ["C", 0.338, 0.5011, 0.6103], ["C", 0.5044, 0.8362, 0.6101], ["C", 0.5073, 0.336, 0.6115], ["C", 0.6724, 0.6687, 0.6108], ["C", 0.8381, 0.0016, 0.6102], ["C", 0.6705, 0.1647, 0.6109], ["C", 0.838, 0.4987, 0.6099], ["C", 0.0027, 0.8315, 0.6096], ["C", 0.0043, 0.3328, 0.6104], ["Si", 0.1671, 0.6665, 0.567], ["Si", 0.3333, 0.0002, 0.5674], ["Si", 0.1674, 0.1666, 0.5676], ["Si", 0.3341, 0.5, 0.5673], ["Si", 0.5008, 0.8341, 0.5672], ["Si", 0.5014, 0.3338, 0.5677], ["Si", 0.6675, 0.6669, 0.5673], ["Si", 0.834, 0.0005, 0.5671], ["Si", 0.6673, 0.166, 0.5674], ["Si", 0.8338, 0.4996, 0.5669], ["Si", 0.0002, 0.8329, 0.5668], ["Si", 0.0006, 0.333, 0.5671], ["C", 0.1667, 0.5, 0.5527], ["C", 0.3333, 0.8333, 0.5527], ["C", 0.1667, 1.0, 0.5527], ["C", 0.3333, 0.3333, 0.5527], ["C", 0.5, 0.6667, 0.5527], ["C", 0.5, 0.1667, 0.5527], ["C", 0.6667, 0.5, 0.5527], ["C", 0.8333, 0.8333, 0.5527], ["C", 0.6667, 1.0, 0.5527], ["C", 0.8333, 0.3333, 0.5527], ["C", 0.0, 0.6667, 0.5527], ["C", 0.0, 0.1667, 0.5527], ["Si", 0.1667, 0.5, 0.5095], ["Si", 0.3333, 0.8333, 0.5095], ["Si", 0.1667, 1.0, 0.5095], ["Si", 0.3333, 0.3333, 0.5095], ["Si", 0.5, 0.6667, 0.5095], ["Si", 0.5, 0.1667, 0.5095], ["Si", 0.6667, 0.5, 0.5095], ["Si", 0.8333, 0.8333, 0.5095], ["Si", 0.6667, 1.0, 0.5095], ["Si", 0.8333, 0.3333, 0.5095], ["Si", 0.0, 0.6667, 0.5095], ["Si", 0.0, 0.1667, 0.5095], ["C", 0.1667, 0.6667, 0.4952], ["C", 0.3333, 0.0, 0.4952], ["C", 0.1667, 0.1667, 0.4952], ["C", 0.3333, 0.5, 0.4952], ["C", 0.5, 0.8333, 0.4952], ["C", 0.5, 0.3333, 0.4952], ["C", 0.6667, 0.6667, 0.4952], ["C", 0.8333, 0.0, 0.4952], ["C", 0.6667, 0.1667, 0.4952], ["C", 0.8333, 0.5, 0.4952], ["C", 0.0, 0.8333, 0.4952], ["C", 0.0, 0.3333, 0.4952], ["Si", 0.1667, 0.6667, 0.4522], ["Si", 0.3333, 0.0, 0.4522], ["Si", 0.1667, 0.1667, 0.4522], ["Si", 0.3333, 0.5, 0.4522], ["Si", 0.5, 0.8333, 0.4522], ["Si", 0.5, 0.3333, 0.4522], ["Si", 0.6667, 0.6667, 0.4522], ["Si", 0.8333, 0.0, 0.4522], ["Si", 0.6667, 0.1667, 0.4522], ["Si", 0.8333, 0.5, 0.4522], ["Si", 0.0, 0.8333, 0.4522], ["Si", 0.0, 0.3333, 0.4522], ["C", 1.0, 0.5, 0.438], ["C", 0.1667, 0.8333, 0.438], ["C", 0.0, 0.0, 0.438], ["C", 0.1667, 0.3333, 0.438], ["C", 0.3333, 0.6667, 0.438], ["C", 0.3333, 0.1667, 0.438], ["C", 0.5, 0.5, 0.438], ["C", 0.6667, 0.8333, 0.438], ["C", 0.5, 1.0, 0.438], ["C", 0.6667, 0.3333, 0.438], ["C", 0.8333, 0.6667, 0.438], ["C", 0.8333, 0.1667, 0.438], ["Si", 1.0, 0.5, 0.3948], ["Si", 0.1667, 0.8333, 0.3948], ["Si", 0.0, 0.0, 0.3948], ["Si", 0.1667, 0.3333, 0.3948], ["Si", 0.3333, 0.6667, 0.3948], ["Si", 0.3333, 0.1667, 0.3948], ["Si", 0.5, 0.5, 0.3948], ["Si", 0.6667, 0.8333, 0.3948], ["Si", 0.5, 1.0, 0.3948], ["Si", 0.6667, 0.3333, 0.3948], ["Si", 0.8333, 0.6667, 0.3948], ["Si", 0.8333, 0.1667, 0.3948], ["C", 0.1667, 0.6667, 0.3805], ["C", 0.3333, 0.0, 0.3805], ["C", 0.1667, 0.1667, 0.3805], ["C", 0.3333, 0.5, 0.3805], ["C", 0.5, 0.8333, 0.3805], ["C", 0.5, 0.3333, 0.3805], ["C", 0.6667, 0.6667, 0.3805], ["C", 0.8333, 0.0, 0.3805], ["C", 0.6667, 0.1667, 0.3805], ["C", 0.8333, 0.5, 0.3805], ["C", 0.0, 0.8333, 0.3805], ["C", 0.0, 0.3333, 0.3805], ["H", 0.1667, 0.6667, 0.3561], ["H", 0.3333, 0.0, 0.3561], ["H", 0.1667, 0.1667, 0.3561], ["H", 0.3333, 0.5, 0.3561], ["H", 0.5, 0.8333, 0.3561], ["H", 0.5, 0.3333, 0.3561], ["H", 0.6667, 0.6667, 0.3561], ["H", 0.8333, 0.0, 0.3561], ["H", 0.6667, 0.1667, 0.3561], ["H", 0.8333, 0.5, 0.3561], ["H", 0.0, 0.8333, 0.3561], ["H", 0.0, 0.3333, 0.3561], ["Si", 0.9994, 0.5022, 0.0014], ["Si", 0.164, 0.8324, 0.9994], ["Si", 0.9963, 0.9995, 0.9982], ["Si", 0.1631, 0.3351, 0.9987], ["Si", 0.3348, 0.6689, 0.9999], ["Si", 0.325, 0.1656, 0.0004], ["Si", 0.4976, 0.4987, 0.9998], ["Si", 0.6611, 0.8337, 0.9994], ["Si", 0.4957, 0.9981, 0.9996], ["Si", 0.6588, 0.3293, 0.9995], ["Si", 0.8263, 0.6644, 0.999], ["Si", 0.8308, 0.1711, 0.9992], ["C", 0.1664, 0.6672, 0.0142], ["C", 0.3306, 0.9997, 0.0139], ["C", 0.16, 0.1668, 0.0139], ["C", 0.3314, 0.4996, 0.0135], ["C", 0.4979, 0.8349, 0.0147], ["C", 0.4959, 0.3318, 0.0142], ["C", 0.6633, 0.6677, 0.0138], ["C", 0.8304, 0.0018, 0.0125], ["C", 0.6625, 0.1655, 0.0135], ["C", 0.8284, 0.4982, 0.0133], ["C", 0.9953, 0.832, 0.0131], ["C", 0.9975, 0.3346, 0.0144], ["Si", 0.1669, 0.6667, 0.0573], ["Si", 0.333, 0.9997, 0.057], ["Si", 0.165, 0.1666, 0.0569], ["Si", 0.3329, 0.4996, 0.0569], ["Si", 0.4996, 0.8337, 0.0574], ["Si", 0.4994, 0.333, 0.0572], ["Si", 0.6662, 0.6671, 0.057], ["Si", 0.833, 0.0005, 0.0566], ["Si", 0.6657, 0.1662, 0.0571], ["Si", 0.8321, 0.4995, 0.057], ["Si", 0.999, 0.8332, 0.0567], ["Si", 0.9997, 0.3332, 0.0573], ["C", 0.1667, 0.5, 0.0716], ["C", 0.3333, 0.8333, 0.0716], ["C", 0.1667, 1.0, 0.0716], ["C", 0.3333, 0.3333, 0.0716], ["C", 0.5, 0.6667, 0.0716], ["C", 0.5, 0.1667, 0.0716], ["C", 0.6667, 0.5, 0.0716], ["C", 0.8333, 0.8333, 0.0716], ["C", 0.6667, 1.0, 0.0716], ["C", 0.8333, 0.3333, 0.0716], ["C", 0.0, 0.6667, 0.0716], ["C", 0.0, 0.1667, 0.0716], ["Si", 0.1667, 0.5, 0.1147], ["Si", 0.3333, 0.8333, 0.1147], ["Si", 0.1667, 1.0, 0.1147], ["Si", 0.3333, 0.3333, 0.1147], ["Si", 0.5, 0.6667, 0.1147], ["Si", 0.5, 0.1667, 0.1147], ["Si", 0.6667, 0.5, 0.1147], ["Si", 0.8333, 0.8333, 0.1147], ["Si", 0.6667, 1.0, 0.1147], ["Si", 0.8333, 0.3333, 0.1147], ["Si", 0.0, 0.6667, 0.1147], ["Si", 0.0, 0.1667, 0.1147], ["C", 0.1667, 0.6667, 0.1291], ["C", 0.3333, 0.0, 0.1291], ["C", 0.1667, 0.1667, 0.1291], ["C", 0.3333, 0.5, 0.1291], ["C", 0.5, 0.8333, 0.1291], ["C", 0.5, 0.3333, 0.1291], ["C", 0.6667, 0.6667, 0.1291], ["C", 0.8333, 0.0, 0.1291], ["C", 0.6667, 0.1667, 0.1291], ["C", 0.8333, 0.5, 0.1291], ["C", 0.0, 0.8333, 0.1291], ["C", 0.0, 0.3333, 0.1291], ["Si", 0.1667, 0.6667, 0.1721], ["Si", 0.3333, 0.0, 0.1721], ["Si", 0.1667, 0.1667, 0.1721], ["Si", 0.3333, 0.5, 0.1721], ["Si", 0.5, 0.8333, 0.1721], ["Si", 0.5, 0.3333, 0.1721], ["Si", 0.6667, 0.6667, 0.1721], ["Si", 0.8333, 0.0, 0.1721], ["Si", 0.6667, 0.1667, 0.1721], ["Si", 0.8333, 0.5, 0.1721], ["Si", 0.0, 0.8333, 0.1721], ["Si", 0.0, 0.3333, 0.1721], ["C", 1.0, 0.5, 0.1863], ["C", 0.1667, 0.8333, 0.1863], ["C", 0.0, 0.0, 0.1863], ["C", 0.1667, 0.3333, 0.1863], ["C", 0.3333, 0.6667, 0.1863], ["C", 0.3333, 0.1667, 0.1863], ["C", 0.5, 0.5, 0.1863], ["C", 0.6667, 0.8333, 0.1863], ["C", 0.5, 1.0, 0.1863], ["C", 0.6667, 0.3333, 0.1863], ["C", 0.8333, 0.6667, 0.1863], ["C", 0.8333, 0.1667, 0.1863], ["Si", 1.0, 0.5, 0.2294], ["Si", 0.1667, 0.8333, 0.2294], ["Si", 0.0, 0.0, 0.2294], ["Si", 0.1667, 0.3333, 0.2294], ["Si", 0.3333, 0.6667, 0.2294], ["Si", 0.3333, 0.1667, 0.2294], ["Si", 0.5, 0.5, 0.2294], ["Si", 0.6667, 0.8333, 0.2294], ["Si", 0.5, 1.0, 0.2294], ["Si", 0.6667, 0.3333, 0.2294], ["Si", 0.8333, 0.6667, 0.2294], ["Si", 0.8333, 0.1667, 0.2294], ["C", 0.1667, 0.6667, 0.2438], ["C", 0.3333, 0.0, 0.2438], ["C", 0.1667, 0.1667, 0.2438], ["C", 0.3333, 0.5, 0.2438], ["C", 0.5, 0.8333, 0.2438], ["C", 0.5, 0.3333, 0.2438], ["C", 0.6667, 0.6667, 0.2438], ["C", 0.8333, 0.0, 0.2438], ["C", 0.6667, 0.1667, 0.2438], ["C", 0.8333, 0.5, 0.2438], ["C", 0.0, 0.8333, 0.2438], ["C", 0.0, 0.3333, 0.2438], ["H", 0.1667, 0.6667, 0.2682], ["H", 0.3333, 0.0, 0.2682], ["H", 0.1667, 0.1667, 0.2682], ["H", 0.3333, 0.5, 0.2682], ["H", 0.5, 0.8333, 0.2682], ["H", 0.5, 0.3333, 0.2682], ["H", 0.6667, 0.6667, 0.2682], ["H", 0.8333, 0.0, 0.2682], ["H", 0.6667, 0.1667, 0.2682], ["H", 0.8333, 0.5, 0.2682], ["H", 0.0, 0.8333, 0.2682], ["H", 0.0, 0.3333, 0.2682], ["O", 0.713, 0.1823, 0.7161], ["O", 0.4952, 0.3518, 0.9067], ["O", 0.3471, 0.6769, 0.661], ["Y", 0.4323, 0.142, 0.9303], ["Y", 0.9984, 0.1708, 0.9286], ["O", 0.9933, 0.7711, 0.7163], ["O", 0.8622, 0.9732, 0.7211], ["O", 0.2051, 0.8364, 0.8525], ["O", 0.9071, 0.7573, 0.877], ["O", 0.4871, 0.0855, 0.8294], ["O", 0.9094, 0.4159, 0.7641], ["O", 0.4342, 0.4613, 0.8433], ["O", 0.6545, 0.3216, 0.9609], ["Ti", 0.2766, 0.844, 0.8903], ["O", 0.1774, 0.6631, 0.7122], ["O", 0.1533, 0.3422, 0.9614], ["O", 0.3202, 0.5921, 0.7566], ["O", 0.1584, 0.822, 0.6619], ["Y", 0.4816, 0.2892, 0.8178], ["Y", 0.0376, 0.1478, 0.6932], ["O", 0.599, 0.7195, 0.783], ["Y", 0.5746, 0.3971, 0.6933], ["Y", 0.0937, 0.976, 0.8596], ["O", 0.8471, 0.173, 0.6636], ["O", 0.8634, 0.4904, 0.7093], ["Y", 0.2011, 0.5393, 0.9278], ["O", 0.0753, 0.956, 0.8073], ["O", 0.6635, 0.917, 0.839], ["Y", 0.6397, 0.0934, 0.862], ["O", 0.0564, 0.3879, 0.8038], ["O", 0.6928, 0.5927, 0.7333], ["Ti", 0.8658, 0.3977, 0.8095], ["Ti", 0.8471, 0.3726, 0.94], ["Ti", 0.3625, 0.3585, 0.8789], ["O", 0.7989, 0.3277, 0.8492], ["O", 0.3828, 0.7471, 0.9063], ["O", 0.3659, 0.1365, 0.7793], ["O", 0.2196, 0.368, 0.8987], ["O", 0.9928, 0.9798, 0.6616], ["O", 0.3967, 0.4202, 0.7219], ["O", 0.4667, 0.0171, 0.8949], ["Y", 0.5767, 0.1424, 0.7589], ["O", 0.6458, 0.8366, 0.9621], ["O", 0.4896, 0.0014, 0.6627], ["Ti", 0.3342, 0.2569, 0.7492], ["O", 0.9576, 0.0193, 0.8906], ["O", 0.695, 0.3298, 0.6626], ["O", 0.0042, 0.4963, 0.6619], ["Y", 0.6116, 0.9523, 0.6955], ["O", 0.4411, 0.4154, 0.779], ["Ti", 0.5303, 0.8663, 0.9353], ["Y", 0.7909, 0.7774, 0.6953], ["O", 0.5126, 0.5133, 0.6628], ["O", 0.2962, 0.19, 0.8579], ["O", 0.8361, 0.196, 0.9614], ["Y", 0.9261, 0.5672, 0.8713], ["O", 0.2076, 0.9626, 0.9057], ["O", 0.1077, 0.6692, 0.9039], ["O", 0.5429, 0.7257, 0.7177], ["O", 0.0004, 0.5039, 0.9629], ["Y", 0.0014, 0.0244, 0.7659], ["O", 0.5111, 0.4972, 0.9627], ["O", 0.6359, 0.6493, 0.9091], ["O", 0.8715, 0.1363, 0.7721], ["O", 0.4672, 0.2163, 0.7254], ["O", 0.1595, 0.8267, 0.9628], ["O", 0.4209, 0.93, 0.7239], ["Y", 0.9084, 0.6105, 0.7544], ["O", 0.1757, 0.0991, 0.7266], ["O", 0.9906, 0.9954, 0.9602], ["O", 0.0175, 0.3293, 0.7163], ["Ti", 0.5304, 0.6014, 0.748], ["O", 0.3685, 0.6985, 0.8212], ["Y", 0.3022, 0.0084, 0.6948], ["Ti", 0.0239, 0.6602, 0.6878], ["O", 0.7923, 0.4814, 0.9141], ["O", 0.3489, 0.6812, 0.9629], ["Ti", 0.3028, 0.754, 0.7462], ["Ti", 0.8515, 0.3218, 0.6925], ["Y", 0.284, 0.5242, 0.6953], ["O", 0.1759, 0.3388, 0.6625], ["O", 0.3131, 0.1632, 0.964], ["Ti", 0.5387, 0.8225, 0.8062], ["O", 0.6756, 0.9639, 0.907], ["O", 0.1625, 0.262, 0.7676], ["O", 0.9266, 0.5808, 0.8164], ["O", 0.814, 0.6548, 0.9611], ["Ti", 0.6388, 0.5185, 0.9324], ["Y", 0.2941, 0.48, 0.804], ["Y", 0.2748, 0.9179, 0.8059], ["O", 0.852, 0.6582, 0.6619], ["Ti", 0.0066, 0.3123, 0.763], ["O", 0.6798, 0.8463, 0.6615], ["Y", 0.0046, 0.818, 0.9324], ["Y", 0.7425, 0.8346, 0.8794], ["O", 0.3517, 0.182, 0.6635], ["O", 0.4698, 0.9106, 0.7794], ["O", 0.6794, 0.3313, 0.792], ["O", 0.4971, 0.9953, 0.9607], ["O", 0.1634, 0.7575, 0.7679], ["O", 0.9484, 0.3449, 0.9111]]}, "definitions": "The barrier for holes is the channel's valence edge less the insulator's, and that for electrons is the insulator's conduction edge less the channel's. By our own rule, the glass's valence edge passes over one filled level for every 20 anions, which in oxides usually puts it 0.2 to 0.7 eV under the highest, and with nitrogen can put it further. Its conduction edge passes over up to as many empty levels that are spread over fewer than ten atoms.", "run_times": ["r²SCAN and HSE06 on the channel's crystal (8 atoms): 8 s on 16 vCPUs (Intel Xeon).", "melt, quench and vibrations of the glass with PET-MAD, 6 runs (100 atoms): 2,021 to 2,573 s each on 4 vCPUs (AMD EPYC).", "r²SCAN relaxation of the glass in the DFT code, 6 runs (100 atoms): 117 to 569 s each on 16 vCPUs (AMD EPYC, Intel Xeon).", "levels of the glass in the DFT code, once with HSE06 and twice with dielectric-dependent PBE0, 6 runs (100 atoms): 233 to 410 s each on 16 vCPUs (AMD EPYC, Intel Xeon).", "melt and quench of the insulator on the channel with PET-MAD, 10 runs (269 atoms): 490 to 1,411 s each on 16 vCPUs (AMD EPYC, Intel Xeon).", "r²SCAN relaxation of the stack in the DFT code, 10 runs (365 atoms): 255 to 1,136 s each on 16 vCPUs (Intel Xeon)."]}